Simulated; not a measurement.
{"formula": "CsBCl4", "space_group": "P4_2/nmc", "property": "spin–orbit splittings at the band edges", "method": {"name": "r²SCAN with spin–orbit coupling", "program": "dft", "known_error": "In our tests on 11 semiconductors with no atom heavier than tellurium, r²SCAN's split-off energies were typically 5% under the measured ones (in Carrier and Wei, arXiv:cond-mat/0403409), while its gaps are usually too narrow, and its spin splittings have had only one test against measurement (Sakano et al., arXiv:1205.3005)."}, "notes": ["The bands, and so the gap, were made self-consistent with spin–orbit coupling, with no atom moved.", "The crystal has an inversion, which with time reversal keeps every level twofold, so no band's spins are split.", "The remaining notes are on the crystal's structure and ground state.", "The gap of a halide in r²SCAN+rVV10 is typically 25 to 35% too narrow, by our tests."], "caution": "The crystal's structure or ground state is in some doubt; see the notes after the results.", "values": {"r²SCAN_gap_without_the_coupling_eV": 5.78, "r²SCAN_gap_with_the_coupling_eV": 5.77, "valence_top_at": "Γ", "conduction_bottom_at": "Γ", "valence_spin_splitting_meV": 0, "valence_spin_splitting_coefficient_α_eV_Å": 0, "conduction_spin_splitting_meV": 0, "conduction_spin_splitting_coefficient_α_eV_Å": 0}, "structure": {"origin_choice": 2, "cell": {"a": 6.398, "c": 8.59}, "sites": [["Cs", "2a", 0.75, 0.25, 0.75], ["B", "2b", 0.75, 0.25, 0.25], ["Cl", "8g", 0.25, 0.5118, 0.6262]], "relaxed_in": "r²SCAN+rVV10", "starting_structure": "a calculated one, made by putting other elements into a structure from the Materials Project or the Crystallography Open Database and relaxing it with the learned potential PET-OMat"}, "ground_state": {"method": "r²SCAN+rVV10", "program": "dft", "energy_above_hull_meV_per_atom": 7, "magnetic_order": "none"}, "notes_on_the_results": {"notes": ["Without the coupling, neither edge is a threefold level that lies clear of the other bands, so no split-off energy is given.", "The remaining notes are on the crystal's structure and ground state.", "The crystal lies 7 meV per atom above another structure of this formula, one built by analogy with a form of NaBH₄, in space group Pnma."]}, "run_times": {"this_property": ["r²SCAN single point, 2 runs (12 atoms): 7 s (36 k-points) and 9 s (96 k-points) on 4 vCPUs (Intel Xeon).", "r²SCAN single point with band energies, 2 runs (12 atoms, 36 k-points): 9 s (bands at 13 k-points) and 15 s (bands at 42 k-points) on 4 vCPUs (Intel Xeon).", "r²SCAN+SOC single point with band energies (12 atoms, 36 k-points, with a search for the band edges over many further k-points): 11 s on 16 vCPUs (Intel Xeon).", "Together these used 5.6 vCPU-minutes."]}}